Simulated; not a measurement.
{"formula": "Zr6InBi", "space_group": "Amm2", "property": "optical response and colour of a metal", "method": {"name": "r²SCAN", "program": "dft", "known_error": "In our tests on 21 metals, its reflectance near 633 nm missed the measured one by 4 percentage points in the median, but by 19 to 28 in copper, TiN and AuAl₂, and in an earlier test by 38 in VN."}, "notes": ["The spectrum is that of independent particles, without local fields or spin–orbit coupling. The free electrons' damping isn't calculated, but taken as 0.1 eV. The transitions between bands are smeared by 0.1 eV, and their lifetimes, which would smooth peaks and dips, are left out.", "A reflectance is a flat surface's at normal incidence, and the colour is that of its mirror reflection in daylight. They and ε are means over polarisations. The film is free-standing and has that mean ε, and the sunlight is AM1.5G. The sphere is far smaller than the wavelength, and a value for a range is a mean over photon energy.", "The lowest plasmon is taken as the first energy at which ε₁ rises through zero with an ε₂ under 2, or under 5 if that zero is sharp. The strongest peak of energy loss can lie far higher. Over 8 eV ε₁ often grazes zero, so the plasmon can be many eV wide, and another zero could have counted. Its energy hasn't been tested against measurement."], "caution": "The crystal's structure or ground state is in some doubt; see the notes after the results.", "structure": {"cell": {"a": 5.221, "b": 6.745, "c": 10.358}, "sites": [["Zr", "2a", 0, 0, 0], ["Zr", "2b", 0.5, 0, 0.2604], ["Zr", "4d", 0, 0.2288, 0.7262], ["Zr", "4e", 0.5, 0.228, 0.5352], ["In", "2a", 0, 0, 0.4612], ["Bi", "2b", 0.5, 0, 0.8002]], "relaxed_in": "r²SCAN", "starting_structure": "a calculated one from the Alexandria database"}, "values": {"unscreened_plasma_energy_of_free_electrons_eV": 2.66, "least_unscreened_plasma_energy_over_polarisations_eV": 2.31, "polarisation_of_plasmon_and_onset": "along b", "lowest_plasmon_eV": 16.11, "interband_onset_eV": null, "reflectance_percent": {"450 nm": 50, "550 nm": 54, "633 nm": 54, "650 nm": 54}, "permittivity_at_633_nm": {"ε1": 2.8, "ε2": 22}, "interband_ε2": {"0.5 eV": 74, "0.75 eV": 55, "1 eV": 38, "1.25 eV": 27, "1.5 eV": 24, "2 eV": 22, "3 eV": 15, "5 eV": 9.6}, "colour_CIELAB": {"L*": 78, "a*": -1, "b*": 3, "C*": 3}, "sunlight_absorbed_by_an_opaque_piece_percent": 43, "daylight_through_a_10_nm_film_percent": 21, "width_of_hyperbolic_range_eV": 0.0, "absorption_of_a_small_sphere_in_water_um2_per_um3": {"400 to 700 nm": 14, "700 to 1350 nm": 5.1}, "mean_interband_ε2_from_800_to_2500_nm": 41}, "ground_state": {"method": "r²SCAN", "program": "dft", "energy_above_hull_meV_per_atom": 39, "magnetic_order": "none"}, "notes_on_the_results": {"notes": ["The free electrons' plasma energy is 2.66 eV (2.3 along a, 2.9 along b and 2.8 along c). The plasmon is given for light polarised along b, where the crystal conducts best. That polarisation's ε₁ first rises through zero at 1.35 eV, but with an ε₂ of 26 that is too damped to count as a plasmon. The lowest zero that is sharp, or has little loss, is the plasmon at 16.11 eV.", "For light polarised along b, the ε₂ of the transitions between bands is already over 1 at 0.3 eV, the lowest energy that is looked at, so no onset is given. A clear window, in which it stays under 1 just above the plasmon, is looked for only where the plasmon lies under 5 eV.", "At 633 nm, by axis, ε is 7.1 + 21i along a, 3.3 + 23i along b and −2.2 + 23i along c. Depending on the polarisation, it reflects 51% along a, 53% along b and 58% along c, a contrast of 7 points.", "The absorption of a small sphere of it in water has no strong, clear peak between 0.5 and 5 eV, but rises to 55 μm² per μm³ by 5 eV. The sphere's plasmon needs ε₁ near −3.5 and a small ε₂.", "From 0.3 eV, the lowest energy that is looked at, to 1.58 eV, ε₁ is negative for one polarisation and positive for another, and that is the widest of several such stretches. But to count as hyperbolic it has to be larger in size than ε₂ in both, and no such range is 0.05 eV wide. Within that stretch it comes nearest at 1.24 eV, where ε is 5.1 + 23i along a, −2.0 + 27i along b and −7.0 + 32i along c.", "The remaining notes are on the crystal's structure and ground state.", "The crystal's relaxation moved far from the starting structure."]}, "run_times": {"this_property": ["r²SCAN single point with independent-particle optics (8 atoms, 360 k-points, 180-point k-mesh for the optics, 134 bands, k·p interpolation between the k-points): 88 s on 4 vCPUs (AMD EPYC)."]}}